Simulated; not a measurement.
{"formula": "VMoTeSe3", "space_group": "P3m1", "property": "band gap", "method": {"name": "HSE06, without phonons or spin–orbit coupling", "program": "dft", "known_error": "In our tests HSE06 left no gap in two magnets that are measured to have one of about 1 eV or more."}, "notes": ["The calculation keeps the crystal's symmetry, so it could miss a gap that needs orbitals or charges to order, or atoms to pair.", "The remaining notes are on the crystal's structure and ground state.", "Without a U, r²SCAN+rVV10 can turn an insulating sulfide or selenide with moments into a metal, as r²SCAN did GaV₄S₈ in our tests, though most such metals had no gap in HSE06 either.", "r²SCAN+rVV10 can give a metal moments that are too large, or that the real one lacks, and can choose the wrong order."], "caution": "The crystal's structure or ground state is in some doubt; see the notes after the results.", "values": {"band_gap_eV": 0.0}, "structure": {"cell": {"a": 3.387, "c": 13.152}, "sites": [["V", "1a", 0, 0, 0], ["Mo", "1b", "1/3", "2/3", 0.518], ["Te", "1a", 0, 0, 0.3758], ["Se", "1a", 0, 0, 0.6403], ["Se", "1b", "1/3", "2/3", 0.1194], ["Se", "1b", "1/3", "2/3", 0.8811]], "relaxed_in": "r²SCAN+rVV10", "starting_structure": "a calculated one, made by putting other elements into a structure from the Materials Project or the Crystallography Open Database and relaxing it with the learned potential PET-OMat"}, "ground_state": {"method": "r²SCAN+rVV10", "program": "dft", "energy_above_hull_meV_per_atom": 79, "band_gap_eV": 0.0, "band_gap_with_spin_orbit_eV": 0.0, "magnetic_order": "ferromagnetic", "kind_of_order_is_decided_in_this_method": false}, "notes_on_the_results": {"notes": ["The valence and conduction bands overlap, by at least 0.49 eV.", "It isn't counted as a half-metal in HSE06: the minority spin has a gap of 0.80 eV, but the Fermi level lies at or beyond its lower edge.", "The remaining notes are on the crystal's structure and ground state.", "The crystal's relaxation moved far from the starting structure.", "The magnetic order is undecided, since the lowest states are too close to rank with confidence.", "The V ions lie on a symmetry axis and, by a rough count from the net moment, may have their d level partly filled, and no run started from a Jahn–Teller distortion that alternates from ion to ion. So r²SCAN+rVV10 could have missed a gap that needs such a distortion, or an order of the orbitals or charges."]}, "run_times": {"this_property": ["HSE06 single point with band energies, 2 runs (6 atoms, 144 k-points, bands at 4 k-points, spin-polarised): 60 to 70 s each on 16 vCPUs (AMD EPYC).", "PBEsol+U single point, 2 runs (6 atoms, 36 k-points, spin-polarised): 13 s each on 4 vCPUs (AMD EPYC).", "PBEsol+U search for the lowest filling of the orbitals (6 atoms, 36 k-points, spin-polarised, light settings): 84 s on 4 vCPUs (AMD EPYC).", "Together these used 42 vCPU-minutes."]}}